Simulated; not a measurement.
{"formula": "Ba2PdAu3In4", "space_group": "P-4m2", "property": "orbital make-up of the electronic states", "method": {"name": "r²SCAN, with Löwdin's projections of the states", "program": "our DFT code", "known_error": "In our tests on 61 crystals, our DFT code and VASP agreed within 0.05 eV on a centre and 1 point on a share nine times in ten, but another choice of orbitals often changes a share by 10 to 60% of itself, and typically moves a centre by 0.1 eV, or by 0.3 for an early metal's d and 0.7 for a metal's p."}, "notes": ["Our DFT code projects the states on free atoms' orbitals, made orthogonal by Löwdin's method, and our own script averages over energy, so counts and shares are approximate.", "A shell's centre is the mean energy of the middle 80% of its filled states, over all its element's atoms, and its marks are the means around their 10% and 90% points. Its count includes its share of the bonds, so a formally empty shell has one too.", "Energies are from the Fermi level, and states are counted down to −12 eV, or −17 for Ba 5p, In 5s and In 5p. A shell may have gaps between its marks, so its centre is a mean and needn't be a level. Weight in a distant band can pull a mark far out, and the centre too.", "Densities of states are of both spins, and are converged to about 5%, except beside narrow peaks and in dips. Those at the Fermi level are averaged over about 0.1 eV, so beside a steep edge they take in its tail.", "The rest of the states lies in shells that aren't named, such as most elements' outer s, or in no orbital, as between the atoms. Most metals' empty p shells aren't projected on, so their neighbours' counts and shares take in part of that weight.", "The empty d shell of Ba is projected on for the shares, and not for the counts.", "The d shell of Ba is wide enough to take in part of the neighbours' states, so its weight at the Fermi level can be too high.", "These states are calculated without spin–orbit coupling, which would split Au 5d, Ba 5p and In 5p."], "structure": {"cell": {"a": 4.853, "c": 11.031}, "sites": [["Ba", "2g", 0, 0.5, 0.2412], ["Pd", "1a", 0, 0, 0], ["Au", "1b", 0.5, 0.5, 0], ["Au", "2g", 0, 0.5, 0.6334], ["In", "1c", 0.5, 0.5, 0.5], ["In", "1d", 0, 0, 0.5], ["In", "2g", 0, 0.5, 0.8857]], "relaxed_in": "r²SCAN", "starting_structure": "a calculated one from the Alexandria database"}, "values": {"filled_shells": {"Ba 5p": {"electrons_per_atom": 6.0, "centre_eV": -13.79, "lower_mark_eV": -13.9, "upper_mark_eV": -13.4}, "Pd 4d": {"electrons_per_atom": 9.5, "centre_eV": -2.79, "lower_mark_eV": -3.7, "upper_mark_eV": -1.9}, "Au 5d": {"electrons_per_atom": 9.6, "centre_eV": -4.75, "lower_mark_eV": -5.5, "upper_mark_eV": -3.9}, "In 5s": {"electrons_per_atom": 1.4, "centre_eV": -5.42, "lower_mark_eV": -7.8, "upper_mark_eV": -1.4}, "In 5p": {"electrons_per_atom": 2.3, "centre_eV": -2.62, "lower_mark_eV": -6.6, "upper_mark_eV": -0.3}}, "states_at_the_fermi_level_per_eV_per_atom": 0.53, "mean_states_per_eV_per_atom_in_ranges_from_the_fermi_level": {"−1.5 to 0 eV": 0.45, "−0.3 to 0 eV": 0.52, "0 to 0.3 eV": 0.48, "0 to 1.5 eV": 0.45}, "shares_at_the_fermi_level_percent": {"In 5p": 52, "Ba 5d": 23, "Au 5d": 5, "In 5s": 5, "Pd 4d": 4, "the rest": 10}, "states_at_the_fermi_level_per_eV_per_atom_of_its_element": {"Ba 5d": 0.62, "Pd 4d": 0.19, "Au 5d": 0.091, "In 5s": 0.063, "In 5p": 0.69}}, "ground_state": {"method": "r²SCAN", "program": "our DFT code", "energy_above_hull_meV_per_atom": 10, "magnetic_order": "none"}, "notes_on_the_results": {"notes": ["Within 1.5 eV of the Fermi level the density of states, per eV and atom and averaged over about 0.1 eV, is highest (0.56) at +0.45 eV. Within 1.5 eV of the Fermi level it is lowest (0.36) at the lower end of that range."]}, "run_times": {"this_property": ["Our DFT code, r²SCAN single point with density of states, 2 runs (10 atoms, 256 k-points, 1,176-point k-mesh for the density of states): 46 to 47 s each on 16 vCPUs (AMD EPYC).", "Of these, the runs added for the analysis of the shells (methods run: r²SCAN) used 12 vCPU-minutes.", "Of these, the runs added for the analysis of the Fermi level (methods run: r²SCAN) used 13 vCPU-minutes.", "A calculation may also rest on runs that weren't added for it."]}}